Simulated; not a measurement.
{"formula": "KI", "space_group": "Fm-3m", "property": "the electronic permittivity and Born charges in a chosen functional, on the same structure", "method": {"name": "the electrons' response, starting from the crystal as relaxed in r²SCAN+rVV10", "program": "our DFT code", "settings": {"functional": "hse06"}, "run_in": "HSE06", "as_run": ["Our DFT code calculated the response to a field by perturbation theory in HSE06, on the structure from r²SCAN+rVV10."], "by_quantity": ["birefringence: HSE06, on the structure from r²SCAN+rVV10, of the electrons alone, at long wavelengths; in size", "electronic permittivity: HSE06, on the structure from r²SCAN+rVV10", "refractive index: HSE06, on the structure from r²SCAN+rVV10, of the electrons alone, at long wavelengths"], "in_general": "Perturbation theory in the chosen functional, with no U, gives the electrons' response to a uniform field, with local fields and exchange and correlation. The structure and magnetic order stay the ground state's, so a difference between functionals is the electrons' alone. Against about 20 crystals' measurements, the mean permittivity in PBEsol was typically 10% high, in r²SCAN 4% high and in HSE06 2% off, more at narrow gaps. Our DFT code, or in a repeat VASP, gives the permittivity and the Born charges, and our own scripts impose the crystal's symmetry and the charges' sum rule, and take square roots for the indices."}, "notes": ["Our DFT code calculated the response to a field by perturbation theory in HSE06, on the structure from r²SCAN+rVV10."], "structure": {"cell": {"a": 7.006}, "sites": [["K", "4a", 0, 0, 0], ["I", "4b", 0.5, 0.5, 0.5]], "relaxed_in": "r²SCAN+rVV10", "starting_structure": "a measured one from the Crystallography Open Database"}, "values": {"electronic_permittivity_in_HSE06": 2.76, "refractive_index_in_HSE06": 1.661, "birefringence_in_HSE06": 0}, "notes_on_the_results": {"notes": ["Electronic permittivity ε∞, with the ions held: 2.76. Well below the gap and above the vibrations, the mean gives a refractive index of 1.661.", "Born charges in e, as means over directions: K +1.13, I −1.13."]}, "run_times": {"this_calculation": ["Our DFT code, HSE06 single point (2 atoms, 3×3×3 k-mesh): 3 s on 16 vCPUs (Intel Xeon).", "Our DFT code, HSE06 DFPT permittivity and Born charges with their ground state (2 atoms, 3×3×3 k-mesh, 4×4×4 k-mesh for the field's response in a reduced basis, 3×3×3 k-mesh for the exact exchange in that response): 1.8 min on 16 vCPUs (Intel Xeon).", "Together these used 30 vCPU-minutes."]}}